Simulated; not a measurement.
{"formula": "Mg12InGa3", "space_group": "P4/mmm", "property": "plasma frequency and Fermi velocity", "method": {"name": "r²SCAN", "program": "The DFT code and BoltzTraP2 26.3.1", "known_error": "In our tests on 28 metals, its plasma frequencies missed the measured ones by 13% in the median and were mostly too high, most of all in the magnets Fe and FeSn, at 1.7 and 2.6 times the measured."}, "notes": ["BoltzTraP2 interpolated the bands from 7688 irreducible k-points. The sums over the Fermi surface are at 300 K, without spin–orbit coupling. The plasma frequency is Drude's, unscreened. All electrons are taken to have one mean free path λ, which isn't calculated. Correlations that make electrons heavier are left out."], "structure": {"cell": {"a": 4.355, "c": 17.389}, "sites": [["Mg", "1a", 0, 0, 0], ["Mg", "1b", 0, 0, 0.5], ["Mg", "2g", 0, 0, 0.2544], ["Mg", "4i", 0, 0.5, 0.1317], ["Mg", "4i", 0, 0.5, 0.3772], ["In", "1c", 0.5, 0.5, 0], ["Ga", "1d", 0.5, 0.5, 0.5], ["Ga", "2h", 0.5, 0.5, 0.2538]], "relaxed_in": "r²SCAN", "starting_structure": "a calculated one from the Alexandria database"}, "values": {"plasma_frequency_eV": 7.27, "rms_fermi_velocity_1e5_m_per_s": 10.6, "resistivity_times_mean_free_path_1e-16_ohm_m2": 10.3, "lowest_plasma_frequency_eV": 7.03, "highest_plasma_frequency_eV": 7.38, "resistivity_times_mean_free_path_along_best_axis_1e-16_ohm_m2": 9.9, "resistivity_times_mean_free_path_along_worst_axis_1e-16_ohm_m2": 11.0}, "ground_state": {"method": "r²SCAN", "program": "dft", "energy_above_hull_meV_per_atom": 35, "magnetic_order": "none"}, "notes_on_the_results": {"notes": ["The plasma frequency is 7.38 eV in the ab plane and 7.03 along c, with a root mean square of 7.27. On their own k-mesh, these sums have 0.37 states per eV and atom at the Fermi level.", "The resistivity times λ is 9.90 × 10⁻¹⁶ Ω m² in the ab plane and 11.0 along c, with a harmonic mean of 10.3."]}, "run_times": {"this_property": ["r²SCAN single point with band energies, 18 runs (16 atoms, 243 k-points): from 7 s (bands at 40 k-points) to 2.1 min (bands at 1,088 k-points) on 16 vCPUs, summing to 17 min.", "BoltzTraP2, band interpolation and Boltzmann transport, 6 runs (16 atoms): from 8 s (13 bands, 40 irreducible k-points) to 73 s (14 bands, 2,904 irreducible k-points) on 4 vCPUs (AMD EPYC), summing to 2.3 min.", "BoltzTraP2, band interpolation and Boltzmann transport (16 atoms, 14 bands, 7,688 irreducible k-points): 4.9 min on 32 vCPUs (AMD EPYC).", "Together these used 7.3 vCPU-hours."]}}